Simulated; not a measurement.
{"material": "amorphous La₅₀Nb₅₀ oxide", "nominal_atomic_percent": {"La": 16.67, "Nb": 16.67, "O": 66.67}, "how_its_cells_were_made": "The learned potential PET-MAD-S 1.6 cooled 6 melts of about 102 atoms (starting temperature 3600 to 4300 K) at 80 to 94 K/ps, with its pressure corrected to DFT's, to 45% of their starting temperature, and then to 300 K in a few ps. VASP, in r²SCAN+rVV10 without spin, then relaxed each glass's atoms and volume at 0 K. Springs kept the hot anions from pairing. So fast a quench leaves more disorder than a real glass has, and the composition may really crystallise or unmix.", "cells": 6, "density": {"method": "The volume that VASP's r²SCAN+rVV10 gave after the learned potential's quench.", "known_error": "It was 4% from the measured density (root mean square) in 45 oxide glasses and dense films.", "g_per_cm3": 5.49}, "thermal_conductivity": {"method": "Calculated by the harmonic theory of Allen and Feldman, in r²SCAN+rVV10 without spin, by our plane-wave PAW DFT code. That relaxed each cell's atoms again at its volume, to 0.003 eV/Å, and found its force constants by perturbation theory, at 500 eV and Γ. They were interpolated to 4×4×4 wavevectors, with the long-ranged forces of the Born charges. A mode's diffusivity sums its couplings to the others by the heat flux, and we gave that sum's delta function a Gaussian's standard deviation of 0.92 to 0.95 meV, which is four spacings of the lower half of the modes. The modes have Bose–Einstein statistics, and the structure is frozen at every temperature. Anharmonicity, the long free paths of sound waves, any electrons' heat and a film's interfaces are left out.", "known_error": "It usually reads low, and it failed its check on films. For about 55 bulk oxide glasses at room temperature, it gave a median 0.8 of the measured value, and 0.65 to 1.1 for eight in ten. About a quarter of those were measured as diffusivities, which we multiplied by our own heat capacities. For 19 oxide and nitride films the median was 0.8 too, but that range was 0.5 to 1.6, and it predicted the changes between one laboratory's films no better than assuming none. In–Zn and In–Ga–Zn oxides read 0.45 to 0.75, and no oxide of Hf or Zr could be checked. Other temperatures are nearly unchecked, and the cold values can be much lower still, as Si₃N₄'s was at 100 K.", "numerical_tests": "In tests on three to fourteen oxide cells each, other k-points, a higher cutoff or HSE06 moved the value at 300 K by under 2%. Twice the atoms moved Al₂O₃'s by 2%, and SiO₂'s by −1 ± 8%. VASP's force constants, with our own sum, agreed within 3% in two cells.", "cautions": ["Some of these results are doubtful; see the notes after them."], "at_300_k_w_per_m_k": 0.697, "its_standard_error_over_the_cells": 0.02, "by_cell_at_300_k_w_per_m_k": {"1": 0.703, "2": 0.636, "3": 0.753, "4": 0.697, "5": 0.684, "6": 0.707}, "thermal_diffusivity_at_300_k_mm2_per_s": 0.321, "by_temperature_w_per_m_k": {"100 K": 0.386, "150 K": 0.507, "200 K": 0.593, "250 K": 0.653, "300 K": 0.697, "400 K": 0.751, "500 K": 0.782, "600 K": 0.801}, "notes_on_the_results": {"cautions": ["In cells 3 and 5, some interpolated modes away from Γ are imaginary, and are left out."]}}, "minimum_thermal_conductivity": {"method": "Cahill and Pohl's formula, for comparison, with the speeds of sound from Voigt's averages of VASP's r²SCAN+rVV10 elastic constants. For those a learned potential proposed how the ions follow a strain.", "known_error": "For about 75 oxides and nitrides, the value at 300 K was a median 1.0 times the measured one, and 0.7 to 1.6 for eight in ten. Such cells' Young's moduli average about a fifth under the measured ones, so the speeds are probably a tenth low.", "longitudinal_and_transverse_speeds_km_per_s": [4.43, 2.24], "at_300_k_w_per_m_k": 0.76, "at_high_temperature_w_per_m_k": 0.82}, "thermodynamics": {"method": "Our harmonic sums over the same r²SCAN+rVV10 modes of our DFT code, at constant volume.", "known_error": "They weren't checked against measurements. They leave out anharmonicity, expansion, the glass transition and the configurational entropy.", "heat_capacity_j_per_g_k": {"100 K": 0.185, "150 K": 0.264, "200 K": 0.322, "250 K": 0.364, "300 K": 0.395, "400 K": 0.434, "500 K": 0.456, "600 K": 0.47}, "vibrational_entropy_at_300_k_j_per_k_and_mole_of_atoms": 22.5, "zero_point_energy_mev_per_atom": 62.9}, "vibrations": {"method": "Our sums over the same harmonic r²SCAN+rVV10 modes and Allen–Feldman diffusivities of our DFT code, with the cells pooled. A participation ratio is 1 where all atoms share a mode's energy equally.", "known_error": "They weren't checked against measurements. In four cells of various glasses, VASP's wavenumbers agreed within about 5 cm⁻¹ (root mean square). So small a cell describes the lowest band poorly, and overstates a localised mode's participation ratio.", "columns": ["per cent of the modes", "their mean diffusivity in mm²/s", "per cent of the conductivity at 300 K", "their mean participation ratio at Γ", "per cent of the infrared intensity at Γ, by the Born charges of every cell"], "by_wavenumber_per_cm": {"0 to 50": [2.8, 0.743, 8.4, 0.2, 0.3], "50 to 100": [9.7, 0.473, 18.0, 0.25, 1.4], "100 to 150": [11.1, 0.375, 16.1, 0.33, 4.2], "150 to 200": [10.2, 0.3, 11.4, 0.42, 6.2], "200 to 250": [9.2, 0.254, 8.5, 0.42, 6.2], "250 to 300": [8.3, 0.244, 7.0, 0.38, 6.9], "300 to 350": [8.2, 0.274, 7.3, 0.37, 10.6], "350 to 400": [7.3, 0.265, 5.9, 0.34, 8.5], "400 to 450": [5.4, 0.252, 3.9, 0.28, 6.1], "450 to 500": [4.6, 0.24, 2.9, 0.22, 5.7], "500 to 550": [3.4, 0.232, 1.9, 0.17, 6.2], "550 to 600": [3.5, 0.222, 1.7, 0.17, 9.3], "600 to 650": [3.7, 0.267, 2.0, 0.21, 10.8], "650 to 700": [3.3, 0.322, 1.9, 0.23, 8.3], "700 to 750": [2.5, 0.366, 1.5, 0.22, 5.0], "750 to 800": [2.8, 0.261, 1.0, 0.19, 2.2], "800 to 850": [2.8, 0.138, 0.5, 0.13, 1.4], "850 to 900": [1.1, 0.038, 0.0, 0.05, 0.6], "900 to 950": [0.1, 0.017, 0.0, 0.03, 0.1]}}, "dielectric_response": {"method": "Perturbation theory in r²SCAN+rVV10 by our DFT code, on a shifted 2×2×2 mesh, with the ions' part from the harmonic modes at Γ. One soft mode can dominate that part in a cell, so these are medians over every cell.", "known_error": "These weren't themselves checked against measurements. In 356 oxide cells both constants were a median 2% above those of a method in VASP, whose static constant erred by about 25% against measured oxides. That one was 1.6 to 1.8 times too high for five of nine films with much La or Zr, and only 0.4 to 0.6 of the four highest measured constants, those of Nb₂O₅, SrTa₂O₆, LaLuO₃ and a bismuth borate.", "electronic_dielectric_constant": 4.34, "static_dielectric_constant": 22.7, "mean_born_charges_e": {"La": 4.39, "Nb": 5.43, "O": -2.46}}, "run_times": ["r²SCAN+rVV10 relaxation, perturbation theory with a field and Allen–Feldman sums in our DFT code, 6 runs (102 atoms): 630 to 829 s each on 16 vCPUs (AMD EPYC)."]}